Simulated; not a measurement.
{"formula": "La3IrAu", "space_group": "P-1", "property": "plasma frequency and Fermi velocity", "method": {"name": "r²SCAN", "program": "The DFT code and BoltzTraP2 26.3.1", "known_error": "In our tests on 28 metals, its plasma frequencies missed the measured ones by 13% in the median and were mostly too high, most of all in the magnets Fe and FeSn, at 1.7 and 2.6 times the measured."}, "notes": ["BoltzTraP2 interpolated the bands from 3106 irreducible k-points. The sums over the Fermi surface are at 300 K, without spin–orbit coupling. The plasma frequency is Drude's, unscreened. All electrons are taken to have one mean free path λ, which isn't calculated. Correlations that make electrons heavier are left out."], "caution": "The crystal's structure or ground state is in some doubt; see the notes after the results.", "structure": {"cell": {"a": 5.771, "b": 7.368, "c": 7.97, "alpha": 69.98, "beta": 79.53, "gamma": 68.02}, "sites": [["La", "2i", 0.0436, 0.1196, 0.167], ["La", "2i", 0.357, 0.2091, 0.6878], ["La", "2i", 0.3625, 0.4563, 0.2269], ["Ir", "2i", 0.4179, 0.8312, 0.9754], ["Au", "2i", 0.1368, 0.6963, 0.5182]], "relaxed_in": "r²SCAN", "starting_structure": "a calculated one from the Alexandria database"}, "values": {"plasma_frequency_eV": 2.42, "rms_fermi_velocity_1e5_m_per_s": 3.05, "resistivity_times_mean_free_path_1e-16_ohm_m2": 27.0, "lowest_plasma_frequency_eV": 2.07, "highest_plasma_frequency_eV": 2.61, "resistivity_times_mean_free_path_along_best_axis_1e-16_ohm_m2": 23.1, "resistivity_times_mean_free_path_along_worst_axis_1e-16_ohm_m2": 35.7}, "ground_state": {"method": "r²SCAN", "program": "dft", "energy_above_hull_meV_per_atom": 61, "magnetic_order": "none"}, "notes_on_the_results": {"notes": ["The plasma frequency is 2.61 eV at 18° from [011], 2.55 at 24° from the normal to the bc plane and 2.07 at 23° from [10−1], with a root mean square of 2.42. On their own k-mesh, these sums have 0.71 states per eV and atom at the Fermi level.", "The resistivity times λ is 23.1 × 10⁻¹⁶ Ω m² at 7° from [111], 25.1 at 10° from [1−10] and 35.7 at 20° from [11−1], with a harmonic mean of 27.0.", "The remaining notes are on the crystal's structure and ground state.", "Another structure of this formula, one built by analogy with a form of La₃IrSb, in space group Pnma, lies 53 meV per atom below the crystal."]}, "run_times": {"this_property": ["r²SCAN single point with band energies, 9 runs (10 atoms, 168 k-points): from 30 s (bands at 422 k-points) to 1.8 min (bands at 1,035 k-points) on 16 vCPUs (Intel Xeon), summing to 10 min.", "BoltzTraP2, band interpolation and Boltzmann transport, 4 runs (10 atoms, 7 bands): from 3 s (141 irreducible k-points) to 49 s (3,106 irreducible k-points) on 4 vCPUs (AMD EPYC), summing to 60 s.", "Together these used 2.8 vCPU-hours."]}}